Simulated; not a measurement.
{"formula": "CsYIn2Br6", "space_group": "R3", "property": "spin–orbit splittings at the band edges", "method": {"name": "r²SCAN with spin–orbit coupling", "program": "dft", "known_error": "In our tests on 11 semiconductors with no atom heavier than tellurium, r²SCAN's split-off energies were typically 5% under the measured ones (in Carrier and Wei, arXiv:cond-mat/0403409), while its gaps are usually too narrow, and its spin splittings have had only one test against measurement (Sakano et al., arXiv:1205.3005)."}, "notes": ["The bands, and so the gap, were made self-consistent with spin–orbit coupling, with no atom moved.", "Coordinates of k are in the reciprocal axes of the conventional cell.", "The remaining notes are on the crystal's structure and ground state.", "The gap of a halide in r²SCAN+rVV10 is typically 25 to 35% too narrow, by our tests."], "caution": "The crystal's structure or ground state is in some doubt; see the notes after the results.", "structure": {"cell": {"a": 8.333, "c": 18.937}, "sites": [["Cs", "3a", 0, 0, 0], ["Y", "3a", 0, 0, 0.4621], ["In", "3a", 0, 0, 0.2437], ["In", "3a", 0, 0, 0.7707], ["Br", "9b", 0.0475, 0.3047, 0.539], ["Br", "9b", 0.0419, 0.7654, 0.3648]], "relaxed_in": "r²SCAN+rVV10", "starting_structure": "a calculated one from the Alexandria database"}, "values": {"r²SCAN_gap_without_the_coupling_eV": 3.39, "r²SCAN_gap_with_the_coupling_eV": 3.32, "valence_top_at": "near k = (0, 0, 0.13)", "conduction_bottom_at": "near k = (0.54, −0.35, 0.9)", "valence_spin_splitting_meV": 7, "valence_spin_splitting_coefficient_α_eV_Å": 0.12, "conduction_spin_splitting_meV": 69}, "ground_state": {"method": "r²SCAN+rVV10", "program": "dft", "energy_above_hull_meV_per_atom": 72, "magnetic_order": "none"}, "notes_on_the_results": {"notes": ["Without the coupling, neither edge is a threefold level that lies clear of the other bands, so no split-off energy is given.", "Spins at the valence edge: the band's two branches lie 7.3 meV apart. The edge lies 0.042 Å⁻¹ from Γ, where time reversal makes them meet, and 1.5 meV higher than the band there. Near Γ they part by 2αk, with a linear coefficient α of 0.12 eV Å across [0 0 1] and 0.09 along it. The spins mix Rashba's pattern with a radial one. Their component along any one axis makes up at most 39% of their squared length, with each direction of k weighted by its splitting squared. Rashba's pattern makes up 55% of the spins' squared length, with the same weights.", "Spins at the conduction edge: the band's two branches lie 69 meV apart. The edge lies 0.152 Å⁻¹ from the zone-boundary point k = (0, 0.5, 1), where time reversal makes them meet, and 60 meV lower than the band there. The mean of the two branches is lower at the edge too, and without the coupling the edge already lies 0.15 Å⁻¹ from that point. So it has been moved by something besides the splitting, and no linear coefficient describes it. Close to that point the band's branches part by 2αk, with α of 0.39 eV Å roughly along [2 1 0], 0.15 roughly along [2 −1 −3], and 0.11 at right angles to both, which doesn't count as the edge's.", "The remaining notes are on the crystal's structure and ground state.", "The crystal's relaxation moved far from the starting structure."]}, "run_times": {"this_property": ["r²SCAN single point, 2 runs (10 atoms): 10 s (3×3×3 k-mesh) and 24 s (5×5×5 k-mesh) on 4 vCPUs (Intel Xeon).", "r²SCAN single point with band energies, 3 runs (10 atoms, 3×3×3 k-mesh): from 22 s (bands at 33 k-points) to 30 s (bands at 47 k-points) on 4 vCPUs (Intel Xeon), summing to 74 s.", "r²SCAN+SOC single point with band energies (10 atoms, 3×3×3 k-mesh, with a search for the band edges over many further k-points): 33 s on 16 vCPUs (Intel Xeon).", "Together these used 16 vCPU-minutes."]}}